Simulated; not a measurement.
{"formula": "Sr2CaMoO6", "space_group": "Pmmn", "property": "dielectric response", "method": {"name": "r²SCAN perturbation theory, at 0 K", "program": "dft"}, "notes": ["The indices and the reflectance, at normal incidence, hold well below the gap and above the vibrations, and the polarisability is by Clausius and Mossotti's relation. A single permittivity is a mean over directions, and the single index and the reflectance follow from the mean electronic permittivity. The principal indices are listed lowest first, and the birefringence is their spread.", "Tensors have x along a and y in the plane of a and b, and a Born tensor is that of the atom at its site's listed position, with a row for each direction of the field. An element's sites are numbered in the structure's order.", "The listed frequencies are harmonic, at Γ and transverse, with each degenerate set given once, and a negative one is imaginary. Stability away from Γ wasn't calculated.", "The remaining notes are on the crystal's structure and ground state.", "A real form can lie above another if it is made at high pressure or temperature. DFT can also misrank two forms, as r²SCAN puts rutile above anatase, and hcp Co above bcc.", "The gap in r²SCAN is typically 20 to 30% too narrow, by our tests."], "values": {"static_permittivity": null, "electronic_permittivity": 4.19, "ionic_permittivity": null, "refractive_index": 2.05, "principal_refractive_indices": [2.011, 2.057, 2.074], "birefringence": 0.063, "reflectance_below_the_gap": 0.118, "electronic_polarisability_Å3_per_formula_unit": 17.5, "static_permittivity_tensor": null, "electronic_permittivity_tensor": [[4.3, 0, 0], [0, 4.23, 0], [0, 0, 4.04]], "born_charges_e": [{"site": "Sr", "mean": 2.5, "tensor": [[2.64, 0, 0], [0, 2.56, 0.34], [0, 0.13, 2.31]]}, {"site": "Ca", "mean": 3.18, "tensor": [[3.01, 0, 0], [0, 3.17, 0], [0, 0, 3.36]]}, {"site": "Mo", "mean": 7.03, "tensor": [[7.5, 0, 0], [0, 7.18, 0], [0, 0, 6.43]]}, {"site": "O1", "mean": -2.56, "tensor": [[-1.76, 0, 0], [0, -4.27, 0.2], [0, 0.03, -1.66]]}, {"site": "O2", "mean": -2.5, "tensor": [[-3.13, 0, 1.28], [0, -1.51, 0], [1.4, 0, -2.85]]}, {"site": "O3", "mean": -2.55, "tensor": [[-3.01, 0, -1.2], [0, -1.96, 0], [-1.07, 0, -2.7]]}], "infrared_active_frequencies_cm-1": [-141, 5, 60, 91, 105, 123, 147, 162, 205, 230, 263, 278, 325, 344, 345, 385, 434, 554, 607, 624, 656, 742, 833], "permittivity_that_each_adds": null, "other_optical_frequencies_cm-1": [-163, -148, -113, 18, 41, 63, 76, 88, 89, 98, 100, 102, 120, 149, 156, 175, 180, 209, 240, 268, 278, 360, 371, 388, 395, 410, 411, 458, 540, 552, 638, 651, 657, 844], "highest_polar_longitudinal_frequency_cm-1": 846}, "structure": {"origin_choice": 2, "cell": {"a": 5.759, "b": 8.22, "c": 6.008}, "sites": [["Sr", "4e", 0.25, 0.0132, 0.2032], ["Ca", "2a", 0.25, 0.25, 0.7278], ["Mo", "2b", 0.25, 0.75, 0.7586], ["O", "4e", 0.25, 0.5188, 0.7787], ["O", "4f", 0.5058, 0.25, 0.4444], ["O", "4f", 0.5202, 0.25, 0.9977]], "relaxed_in": "r²SCAN", "starting_structure": "a calculated one from the Materials Project"}, "ground_state": {"method": "r²SCAN", "program": "dft", "energy_above_hull_meV_per_atom": 63, "magnetic_order": "none"}, "notes_on_the_results": {"notes": ["The static permittivity is too unsure to count as a result. A vibration at Γ is imaginary, at 163i cm⁻¹, so in r²SCAN the crystal would distort, unless zero-point motion or heat holds it. The ions' response holds only at a minimum. Moving the atoms along the vibration at 163i cm⁻¹ would lower the space group to P2/c. From the electrons and the real vibrations alone, the static permittivity would be 12649 along a, 82.2 along b and 18.9 along c, with a mean of 4250. That leaves out a polar vibration that came out imaginary or at zero, so a real crystal's value may be far higher for a field along that vibration's dipole.", "The lowest optical vibration's kinetic energy is 100% O, and the highest one's 100% O.", "By site, the lowest vibration's kinetic energy is 51% O1, 26% O3 and 23% O2.", "The structure's symmetry forbids piezoelectricity.", "The remaining notes are on the crystal's structure and ground state.", "The crystal's relaxation began in space group Pmm2 with 20 atoms in the primitive cell, and ended within 0.03 Å of the higher symmetry of space group Pmmn.", "The crystal lies 63 meV per atom above another structure of this formula, a measured one (COD 1536764) in space group P2_1/c."], "on_the_method": {"known_error": "In our tests against measurements, in r²SCAN, electronic permittivities under 5, in transition metals' compounds, were typically 10% off (4 crystals)."}}, "run_times": {"this_property": ["r²SCAN DFPT Γ-point phonons, permittivity and Born charges with their ground state (20 atoms, 72 k-points, further k-points of its own for the field's response): 83 s on 16 vCPUs (AMD EPYC)."]}}